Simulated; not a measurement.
{"formula": "Y2Ru3Si", "space_group": "R-3m", "property": "electric field gradients and quadrupole couplings", "method": {"name": "r²SCAN", "program": "dft", "known_error": "In our tests on 74 crystals, none a known magnet or with a U, 83 quadrupole couplings lay typically 10% from the measured ones, but small ones can be far off, and in four salts with nearly degenerate d orbitals Fe's Mössbauer splittings were mostly 1.6 to 3 times too large."}, "notes": ["The gradients are for atoms at rest. Vzz is the tensor's principal value of largest size. A coupling is the size of eQVzz/h, for the isotope's tabulated quadrupole moment Q (Stone, IAEA, INDC(NDS)-0833, 2021).", "The gradients are those of the magnetic state, whose order, uneven filling of the orbitals or slight distortion can give a site a gradient or an asymmetry that the structure's symmetry forbids. Where it makes a site's atoms differ, the largest is given. An NQR line leaves out the hyperfine field of that order, which would split it.", "The remaining notes are on the crystal's structure and ground state.", "r²SCAN can give a metal moments that are too large, or that the real one lacks, and can choose the wrong order."], "caution": "Some of these results are doubtful; see the notes after them.", "values": {"sites": {"Y": {"Vzz_1e21_V_per_m2": 1.38, "asymmetry": 0.0}, "Ru": {"Vzz_1e21_V_per_m2": -9.0, "asymmetry": 0.77, "Vzz_axis": "at 35° to its shortest bond (to Si)", "isotope": "101Ru", "quadrupole_coupling_size_MHz": 100, "highest_NQR_line_MHz": 27.5}, "Si": {"Vzz_1e21_V_per_m2": -3.2, "asymmetry": 0.0}}}, "structure": {"cell": {"a": 5.481, "c": 11.969}, "sites": [["Y", "6c", 0, 0, 0.3721], ["Ru", "9d", 0.5, 0, 0.5], ["Si", "3a", 0, 0, 0]], "relaxed_in": "r²SCAN", "starting_structure": "a calculated one from the Alexandria database"}, "ground_state": {"method": "r²SCAN", "program": "dft", "energy_above_hull_meV_per_atom": 58, "magnetic_order": "antiferromagnetic", "kind_of_order_is_decided_in_this_method": false}, "notes_on_the_results": {"notes": ["By Löwdin's projections, Ru's d orbitals hold 7.42 electrons, and dxy + dx²−y² − (dxz + dyz)/2 − dz² is +0.22, with z along the axis of Vzz. These counts move charge from anions to cations, so they compare only between sites with like neighbours, and to about 0.03 electron. A positive imbalance makes Vzz more positive, but uneven p orbitals, which aren't counted, often outweigh it.", "At Y and Si, a coarser mesh of k-points may change the gradient by up to a quarter, or by 0.04 × 10²¹ V/m² where it is small.", "The remaining notes are on the crystal's structure and ground state.", "The magnetic order is undecided, since the lowest states are too close to rank with confidence.", "The ground state leaves out spin–orbit coupling, which is strong on Ru, and can change or remove the moments, and with them the order and any gap."]}, "run_times": {"this_property": ["r²SCAN single point with electric field gradients, 2 runs (12 atoms, spin-polarised): 33 s (500 k-points) and 55 s (1,323 k-points) on 16 vCPUs (AMD EPYC).", "r²SCAN single point (12 atoms, 512 k-points, spin-polarised): 37 s on 16 vCPUs (AMD EPYC).", "Together these used 33 vCPU-minutes."]}}